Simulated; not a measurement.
{"material": "amorphous SiO₂/largely crystalline HfO₂ with an oxide layer of 75% Ga and 25% Te", "family": "dipole layers between amorphous silica and largely crystalline hafnia", "design": {"dopant": "Te", "codopant": "Ga", "share": 75}, "added_cations_1e14_per_cm2": {"Ga": 5.44, "Te": 1.81}, "method": "Learned potentials made this structure. NEP89 quenched the two films, and PET-MAD relaxed them, and then, with every mass set to 25 u, melted the middle of the stack at 5000 K, held it at 3200 K for 4.5 ps, cooled it to 1400 K in 9 ps and then to 100 K, and relaxed it. r²SCAN at 500 eV (PAW, Γ point, dipole correction) then relaxed it for up to 12 steps, towards 0.12 eV/Å. Atoms tagged 0 stayed where the potentials put them, and those tagged 2 moved as one body. The undoped stacks' and crystalline oxides' values were calculated beforehand in the DFT code, with the same PAW files. A threshold shift is the vacuum step of a blank, which is the same stack with a layer of HfO₂, less this stack's.", "check_against_measurements": "This method missed its check: for six elements, differences between mean shifts were 0.32 V off, where 0.25 was allowed and predicting no change gives 0.44. That supports a large change's direction, and not its size. The other quantities are unchecked. No measured shift was compared for Ga. No measured shift was compared for Te.", "limits": "There is no silicon channel, gate metal or fixed charge, and the layer was put at the interface by hand. The potentials have no explicit long-range electrostatics. PET-MAD's energies favour large dipoles more than r²SCAN's do, so it probably exaggerates differences between layers. The slab's free faces can set its gap. The melt's height is fixed by an assumed volume for each oxide, which the added thickness mostly repeats.", "note": "This is one small glass. Its step scatters from glass to glass by 0.6 to 1.2 V, depending on the layer, so only the mean of many is a prediction. A state's shares are as the DFT code divides it among the atoms, and another division would give other shares.", "zero_of_the_shifts": "The blank only adds HfO₂ to HfO₂, which should shift nothing, yet its vacuum step lies 0.26 ± 0.05 V from that of the stack with no layer, for an unknown cause. So the zero of these shifts is unsure by about that much, and those from the blank were mostly more negative than the measured ones. This layer's mean shift is negative from the blank and positive from the stack with no layer, so the calculation doesn't show which way it moves a threshold.", "threshold_shift_of_all_cells_V": {"mean": -0.071, "standard_error": 0.067, "cells": 128, "mean_from_the_stack_with_no_layer": 0.193}, "r2SCAN": {"vacuum_step_hafnia_less_silica_eV": -1.014, "slab_gap_eV": 3.941, "highest_filled_state_shares": {"Si": 0.0, "O": 0.95, "Hf": 0.04, "Ga": 0.0, "Te": 0.01}, "lowest_empty_state_shares": {"Si": 0.02, "O": 0.44, "Hf": 0.0, "Ga": 0.0, "Te": 0.53}, "threshold_shift_V": 0.393, "largest_force_left_eV_per_angstrom": 0.194, "dopants": {"Ga": {"effective_coordination_number": 3.87, "oxygen_bond_angstrom": 1.861, "share_of_its_oxygens_on_Si": 0.33, "share_of_its_oxygens_on_Hf": 0.81}, "Te": {"effective_coordination_number": 3.24, "oxygen_bond_angstrom": 1.926, "share_of_its_oxygens_on_Si": 0.43, "share_of_its_oxygens_on_Hf": 0.43}}, "Si_O_Si_bridges": 40, "oxygens_on_one_Si": 16, "O_O_bonds": 0}, "structure_from_the_learned_potentials": {"cell_angstrom": [10.5, 10.5, 29.0], "elements": "Si O O Si Si O O O O Si O O O Si O Si O Si O O O O Si O Si Si Si Si O O Si O O O Si Si Si Si O O O O Si O O O Si O O O O O O O O Si O O O O O O O O O Si O Si O Si O Si O O O Hf O O Hf O Hf Hf Hf O O Hf Hf O Hf O O O Hf O Hf O O O O O Hf Hf O O Hf O Hf O O O O O O Hf Hf O O Hf O O O O O Hf O Hf O O O Hf O Hf O O O Hf Hf O O Hf O O O O Ga O O Te Ga Ga O O Te Ga O O O Ga O O O Ga O O O", "tags": "011110101110101011011100011100110011010010000101001111111101111000100001212211212121211222211211112122212211112111122122121122222212211212112121111111111111111111111", "positions_angstrom": [[6.169, 8.598, 8.428], [0.767, 0.314, 11.08], [9.64, 3.11, 9.758], [9.888, 10.065, 10.756], [4.434, 6.418, 15.471], [3.147, 6.063, 6.668], [2.432, 4.947, 10.909], [7.966, 6.501, 5.925], [5.39, 8.228, 9.793], [9.207, 6.194, 11.473], [2.635, 3.728, 17.532], [3.481, 0.656, 8.088], [7.322, 2.577, 10.886], [1.668, 5.991, 7.359], [9.784, 8.288, 17.942], [1.436, 3.488, 6.059], [2.614, 10.136, 12.586], [1.616, 0.87, 12.31], [7.749, 8.847, 8.619], [8.384, 1.18, 13.963], [5.164, 1.063, 10.16], [2.009, 7.662, 11.223], [9.06, 3.06, 6.405], [9.16, 4.525, 7.05], [2.323, 1.757, 8.276], [8.808, 3.274, 11.145], [5.654, 5.758, 12.966], [1.632, 6.314, 10.419], [2.502, 4.258, 5.046], [5.231, 5.897, 5.268], [8.854, 7.9, 9.283], [8.444, 4.777, 11.53], [0.892, 1.212, 8.798], [1.892, 6.64, 8.838], [5.51, 7.958, 11.38], [9.801, 1.931, 13.796], [6.396, 6.218, 6.412], [2.643, 8.498, 12.472], [6.425, 4.864, 7.35], [9.197, 1.808, 7.438], [9.367, 6.889, 12.891], [5.918, 7.503, 7.268], [6.14, 3.351, 6.773], [2.119, 2.193, 6.724], [5.834, 2.175, 7.842], [2.843, 2.893, 9.305], [3.899, 4.96, 5.696], [4.215, 8.329, 12.263], [10.445, 3.09, 5.465], [4.702, 3.563, 6.024], [5.586, 5.311, 15.961], [2.391, 2.274, 11.865], [0.097, 5.932, 10.697], [9.675, 2.684, 12.349], [6.694, 8.732, 12.123], [2.953, 3.422, 10.827], [5.577, 6.309, 11.474], [9.064, 0.623, 9.822], [7.493, 2.953, 5.89], [4.577, 3.546, 11.165], [8.243, 7.128, 10.558], [10.119, 8.776, 9.781], [0.691, 1.084, 13.609], [9.209, 6.753, 8.256], [0.376, 6.528, 6.438], [5.028, 0.92, 8.507], [9.209, 9.66, 12.139], [9.854, 1.72, 8.921], [5.696, 10.062, 8.007], [9.309, 6.097, 6.808], [1.32, 4.409, 7.419], [0.972, 8.137, 15.109], [7.381, 10.12, 22.136], [4.005, 9.434, 18.363], [2.128, 2.385, 23.902], [5.632, 3.756, 22.426], [8.009, 6.044, 19.137], [7.699, 6.781, 16.474], [3.883, 6.34, 23.529], [3.047, 1.378, 19.106], [2.131, 3.755, 22.428], [2.394, 10.273, 17.505], [9.131, 9.006, 22.429], [3.355, 5.555, 19.201], [5.634, 5.194, 23.952], [7.22, 2.341, 19.877], [0.583, 8.154, 19.614], [7.38, 7.594, 21.945], [0.383, 6.341, 23.529], [0.378, 7.593, 21.944], [9.131, 7.636, 23.902], [1.892, 3.512, 20.303], [9.4, 3.002, 16.9], [5.633, 10.445, 23.952], [3.656, 3.482, 19.284], [1.675, 9.305, 15.962], [2.188, 7.63, 18.258], [9.333, 3.653, 20.333], [2.128, 7.635, 23.904], [7.814, 3.472, 18.328], [2.13, 9.005, 22.43], [7.383, 6.341, 23.528], [3.876, 7.593, 21.946], [8.624, 0.923, 19.87], [0.381, 1.092, 23.526], [0.381, 10.119, 22.138], [9.228, 10.377, 18.361], [7.3, 9.15, 18.061], [2.399, 8.902, 20.394], [10.337, 4.675, 17.59], [0.377, 2.343, 21.942], [0.555, 6.17, 19.47], [5.591, 3.699, 20.262], [6.688, 5.073, 17.733], [7.263, 7.897, 19.658], [9.131, 10.444, 23.952], [3.875, 2.343, 21.943], [1.804, 5.63, 17.62], [0.383, 4.87, 22.139], [2.132, 10.444, 23.953], [5.494, 8.785, 20.351], [5.629, 2.386, 23.898], [10.452, 1.953, 18.309], [3.866, 7.492, 19.44], [2.134, 5.193, 23.954], [3.882, 1.092, 23.527], [9.128, 2.386, 23.898], [3.882, 4.869, 22.139], [5.629, 7.636, 23.9], [9.132, 3.757, 22.426], [5.698, 6.789, 18.648], [7.382, 1.092, 23.525], [3.881, 10.119, 22.139], [9.102, 8.771, 20.256], [8.506, 1.027, 16.827], [5.631, 9.007, 22.428], [4.207, 0.1, 19.998], [7.377, 2.345, 21.942], [5.831, 1.006, 19.652], [8.225, 8.49, 13.38], [9.132, 5.195, 23.952], [5.185, 3.334, 17.712], [7.382, 4.872, 22.136], [10.097, 2.875, 15.065], [0.363, 2.518, 19.992], [4.943, 7.877, 15.926], [6.908, 6.559, 13.76], [5.701, 2.107, 11.678], [7.342, 0.744, 15.395], [9.438, 7.336, 16.461], [1.853, 7.905, 13.768], [9.841, 8.498, 14.931], [4.261, 2.764, 16.076], [7.113, 5.003, 14.756], [3.063, 6.011, 16.133], [0.655, 6.744, 16.009], [0.75, 10.094, 18.684], [9.586, 5.137, 19.265], [7.891, 4.208, 16.097], [7.233, 9.404, 15.092], [6.159, 4.218, 13.279], [6.592, 8.353, 16.491], [3.274, 1.199, 16.401], [4.337, 6.097, 13.857], [5.81, 1.751, 15.457]]}, "structure_after_r2SCAN": {"cell_angstrom": [10.5, 10.5, 29.0], "elements": "Si O O Si Si O O O O Si O O O Si O Si O Si O O O O Si O Si Si Si Si O O Si O O O Si Si Si Si O O O O Si O O O Si O O O O O O O O Si O O O O O O O O O Si O Si O Si O Si O O O Hf O O Hf O Hf Hf Hf O O Hf Hf O Hf O O O Hf O Hf O O O O O Hf Hf O O Hf O Hf O O O O O O Hf Hf O O Hf O O O O O Hf O Hf O O O Hf O Hf O O O Hf Hf O O Hf O O O O Ga O O Te Ga Ga O O Te Ga O O O Ga O O O Ga O O O", "tags": "011110101110101011011100011100110011010010000101001111111101111000100001212211212121211222211211112122212211112111122122121122222212211212112121111111111111111111111", "positions_angstrom": [[6.169, 8.598, 8.428], [0.99, 0.101, 10.918], [9.681, 3.072, 9.832], [10.029, 9.995, 10.644], [4.576, 5.974, 15.502], [3.147, 6.063, 6.668], [2.442, 4.915, 10.9], [7.966, 6.501, 5.925], [5.513, 8.2, 9.868], [9.284, 6.21, 11.527], [2.826, 3.208, 17.573], [3.481, 0.656, 8.088], [7.232, 2.803, 10.703], [1.668, 5.991, 7.359], [10.003, 7.819, 17.97], [1.436, 3.488, 6.059], [2.773, 10.062, 12.579], [1.727, 0.726, 12.186], [7.749, 8.847, 8.619], [8.54, 0.371, 14.08], [5.166, 1.101, 10.145], [2.158, 7.634, 11.231], [9.06, 3.06, 6.405], [9.16, 4.525, 7.05], [2.323, 1.757, 8.276], [8.763, 3.218, 11.173], [5.826, 5.531, 12.972], [1.695, 6.314, 10.428], [2.502, 4.258, 5.046], [5.231, 5.897, 5.268], [8.841, 7.878, 9.285], [8.702, 4.714, 11.726], [0.892, 1.212, 8.798], [1.892, 6.64, 8.838], [5.673, 7.849, 11.454], [9.717, 1.455, 13.72], [6.396, 6.218, 6.412], [2.8, 8.415, 12.512], [6.425, 4.864, 7.35], [9.197, 1.808, 7.438], [9.436, 6.981, 12.901], [5.918, 7.503, 7.268], [6.14, 3.351, 6.773], [2.119, 2.193, 6.724], [5.834, 2.175, 7.842], [2.86, 2.906, 9.278], [3.899, 4.96, 5.696], [4.371, 8.187, 12.356], [10.445, 3.09, 5.465], [4.702, 3.563, 6.024], [5.745, 4.867, 15.953], [2.363, 2.204, 11.79], [0.16, 6.0, 10.724], [9.223, 2.267, 12.391], [6.852, 8.592, 12.251], [2.958, 3.39, 10.812], [5.744, 6.199, 11.522], [9.132, 0.588, 9.823], [7.493, 2.953, 5.89], [4.55, 3.519, 11.222], [8.283, 7.055, 10.556], [10.162, 8.721, 9.659], [0.699, 0.881, 13.41], [9.209, 6.753, 8.256], [0.376, 6.528, 6.438], [5.028, 0.92, 8.507], [9.392, 9.622, 12.038], [9.854, 1.72, 8.921], [5.696, 10.062, 8.007], [9.309, 6.097, 6.808], [1.32, 4.409, 7.419], [1.129, 7.891, 15.174], [7.578, 9.502, 22.185], [4.139, 8.965, 18.445], [2.324, 1.767, 23.951], [5.829, 3.138, 22.475], [8.204, 5.507, 19.17], [7.882, 6.343, 16.506], [4.08, 5.722, 23.578], [3.294, 0.868, 19.196], [2.328, 3.137, 22.478], [2.585, 9.954, 17.645], [9.328, 8.388, 22.478], [3.524, 5.032, 19.254], [5.831, 4.576, 24.002], [7.448, 1.812, 19.912], [0.768, 7.617, 19.647], [7.577, 6.976, 21.994], [0.58, 5.723, 23.578], [0.575, 6.975, 21.994], [9.328, 7.018, 23.951], [2.074, 2.925, 20.343], [9.509, 2.512, 16.913], [5.83, 9.826, 24.001], [3.847, 3.006, 19.355], [1.832, 8.986, 16.115], [2.372, 7.077, 18.289], [9.532, 3.087, 20.358], [2.325, 7.016, 23.953], [7.997, 2.98, 18.355], [2.327, 8.387, 22.479], [7.58, 5.723, 23.577], [4.073, 6.975, 21.995], [8.899, 0.426, 19.936], [0.578, 0.474, 23.576], [0.578, 9.501, 22.188], [9.436, 9.872, 18.408], [7.499, 8.632, 18.15], [2.585, 8.284, 20.453], [10.52, 4.17, 17.563], [0.574, 1.725, 21.992], [0.724, 5.63, 19.483], [5.788, 3.101, 20.32], [6.869, 4.596, 17.738], [7.462, 7.348, 19.707], [9.328, 9.826, 24.001], [4.072, 1.725, 21.992], [1.967, 5.136, 17.631], [0.58, 4.252, 22.188], [2.329, 9.825, 24.002], [5.679, 8.24, 20.396], [5.826, 1.768, 23.947], [10.674, 1.434, 18.263], [4.031, 6.976, 19.471], [2.331, 4.575, 24.003], [4.079, 0.474, 23.576], [9.325, 1.768, 23.947], [4.078, 4.251, 22.188], [5.826, 7.018, 23.949], [9.328, 3.139, 22.476], [5.885, 6.277, 18.676], [7.579, 0.474, 23.574], [4.077, 9.501, 22.188], [9.29, 8.201, 20.309], [8.6, 0.568, 16.941], [5.828, 8.389, 22.477], [4.481, -0.41, 20.076], [7.574, 1.727, 21.991], [6.105, 0.443, 19.617], [8.436, 8.637, 13.456], [9.329, 4.576, 24.001], [5.357, 2.956, 17.751], [7.579, 4.254, 22.186], [9.961, 2.372, 15.01], [0.54, 1.918, 20.009], [5.051, 7.403, 16.066], [7.073, 6.198, 13.829], [5.764, 2.147, 11.666], [7.376, 0.325, 15.568], [9.601, 6.962, 16.433], [2.006, 7.814, 13.806], [10.005, 8.302, 15.056], [4.389, 2.408, 16.135], [7.279, 4.652, 14.77], [3.222, 5.461, 16.138], [0.83, 6.419, 15.954], [0.951, 9.608, 18.843], [9.774, 4.578, 19.273], [8.024, 3.777, 16.111], [7.259, 9.013, 15.248], [6.287, 3.932, 13.166], [6.722, 7.862, 16.584], [3.567, 0.773, 16.483], [4.489, 5.788, 13.872], [5.997, 1.498, 15.473]]}, "run_times": ["melt and quench of 2 cells with the learned potential PET-MAD, 64 runs (165 atoms): 2,039 to 6,008 s each on 4 vCPUs (AMD EPYC, Intel Xeon).", "r²SCAN relaxation, 128 runs (165 atoms): 120 to 684 s each on 16 vCPUs (AMD EPYC, Intel Xeon).", "HSE06 single point, 4 runs (165 atoms): 611 to 783 s each on 16 vCPUs (AMD EPYC)."]}